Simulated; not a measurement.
{"formula": "Fe2Pt6Au", "space_group": "C2/m", "property": "magnetocrystalline anisotropy and orbital moments", "method": {"name": "r²SCAN with spin–orbit coupling, in the projected form, by second variation, summed by tetrahedra", "program": "dft", "known_error": "On 20 ferromagnetic metals in our tests, given their measured structures and orders, it had the measured easy direction for 16 and the anisotropy constant within a factor of two for 10, but another order can reverse its sign. r²SCAN has no unique form for spins that can tilt. On 60 random magnets with small cells, in the DFT code but with smearing, older PAW data and coarser k-meshes, the spin–orbit part in its multicollinear form, which we trust less, differed from the projected form's by a median of 21%, and had the other sign for 6. In the projected form, second variation came within 10% of self-consistent runs for 56 of the 58 of those that had both."}, "notes": ["The anisotropy field is 2K/M, the magnetic hardness is √(K/μ₀M²), and the bound on the energy product is for a coercivity as large as that field.", "With so heavy an element, second variation can be a third off a self-consistent result.", "The anisotropy is for 0 K, and includes the dipolar energy. We haven't tested the orbital moments against measurements.", "An element's sites are numbered as they come in the structure.", "The remaining notes are on the crystal's structure and ground state.", "r²SCAN puts the magnetic metals Cr, Fe and Co too low in energy beside many of their compounds, so one that has been made can seem unstable, most of all where that element is among its competing phases.", "r²SCAN can give a metal moments that are too large, or that the real one lacks, and can choose the wrong order."], "values": {"anisotropy_constant_MJ_per_m3": 3.39, "anisotropy_energy_meV_per_magnetic_atom": 1.4, "easy_axis": "[−0.30 0 1]", "hard_axis": "[1 0 0.61]", "direction_is_clear_of_the_k_point_error": true, "anisotropy_field_T": 12, "magnetic_hardness_parameter": 2.79, "bound_on_the_energy_product_kJ_per_m3": 109, "spin_magnetisation_T": 0.74, "orbital_moments_μB": {"spins along [−0.30 0 1]": {"Fe": 0.076, "Pt1": 0.051, "Pt2": 0.069, "Pt3": 0.063, "Au": 0.018}, "spins along b": {"Fe": 0.069, "Pt1": 0.07, "Pt2": 0.066, "Pt3": 0.061, "Au": 0.016}}}, "structure": {"cell": {"a": 8.754, "b": 3.918, "c": 8.285, "beta": 108.23}, "sites": [["Fe", "4i", 0.325, 0, 0.7712], ["Pt", "4i", 0.0017, 0, 0.6691], ["Pt", "4i", 0.3305, 0, 0.446], ["Pt", "4i", 0.3328, 0, 0.1116], ["Au", "2a", 0, 0, 0]], "relaxed_in": "r²SCAN", "starting_structure": "a calculated one from the Alexandria database"}, "ground_state": {"method": "r²SCAN", "program": "dft", "energy_above_hull_meV_per_atom": 77, "magnetic_order": "ferromagnetic"}, "notes_on_the_results": {"notes": ["Spin–orbit coupling is added to the collinear state by second variation. In r²SCAN the spin moments within atomic spheres are Fe 3.49, Pt1 0.30, Pt2 0.33, Pt3 0.28, Au 0.07 μB. The magnetic atoms are taken to be those of Fe.", "The easiest direction is [−0.30 0 1]. Spins along b cost 1.43 meV per magnetic atom more, and along [1 0 0.61], the hardest, 2.09. The barrier between the first two is K = 3.39 MJ/m³, to within about 0.13 from the k-points and how they are summed.", "In meV per magnetic atom, the energy along b less that along [−0.30 0 1] is made of +1.33 from spin–orbit coupling in second variation with smearing, +0.11 from removing the smearing and −0.01 from the dipolar fields between the atoms (without a sample's shape). Half the change in each element's spin–orbit energy is Fe −0.07, Pt +0.95, Au +0.11. That splits what two elements cause together equally between them, and would add up to the first part if second order were exact.", "Orbital moments are means over a site's atoms, projected on orthogonalised (Löwdin) atomic orbitals, in second variation, and positive where parallel to the atom's spin.", "The dipolar part is summed over the spin density of the run without spin–orbit coupling. It leaves out each atom's field on itself, taking an atom to be all the points that lie nearest to it.", "In its projected form, r²SCAN sees the spin density only along the direction that is being tested, so a tilt of the spins away from that direction has no exchange field.", "The finest k-mesh has 2,400 points. The directions' energies are summed on it by tetrahedra, which have no smearing but converge more slowly with the k-mesh. The density, the spin and orbital moments and the elements' shares have a Gaussian smearing of 0.1 eV. The PAW data and the cutoff, of 627 eV, are the defaults of the DFT code."]}, "run_times": {"this_property": ["r²SCAN single point (9 atoms, 300 k-points, spin-polarised): 31 s on 8 vCPUs (Intel Xeon).", "NumPy and SciPy, dipolar sum over the spin density: 4 s on 8 vCPUs (Intel Xeon).", "r²SCAN single point with force-theorem magnetic anisotropy, continued from the converged state, 2 runs (9 atoms, 300 k-points, spin-polarised): 92 s and 5.5 min (2,400-point k-mesh for the non-self-consistent bands) on 8 vCPUs (Intel Xeon).", "Together these used 61 vCPU-minutes."]}}